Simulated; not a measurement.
{"formula": "C4H16Ga2MnN4S4", "space_group": "C2/c", "property": "surface energy and band edges", "of": {"face": "(1 0 0)", "terminations": ["H, with H at 0.22 Å, H at 0.32 Å, C at 0.71 Å and N at 1.12 Å beneath it as cut", "S, with Ga2S2 at 1.72 Å beneath it as cut"]}, "method": {"name": "r²SCAN+rVV10 on a slab", "program": "dft"}, "notes": ["The cut isn't flat, but goes round some atoms.", "The slab's two sides differ, so its energy and stress are their means, and any pair of numbers is in the order of the terminations.", "The slab is bare and stoichiometric. A learned potential (PET-OMat) chose its cut.", "The remaining notes are on the crystal's structure and ground state.", "Without a U, the gap in r²SCAN+rVV10 of a compound with moments on an open d shell can be several times too narrow.", "r²SCAN+rVV10 can choose the wrong magnetic order, or give one to a crystal that really has none."], "caution": "Some of these results are doubtful; see the notes after them.", "structure": {"cell": {"a": 14.057, "b": 7.795, "c": 12.067, "beta": 100.11}, "sites": [["N", "8f", 0.1406, 0.0401, 0.9545], ["N", "8f", 0.2408, 0.1438, 0.1708], ["H", "8f", 0.0595, 0.0741, 0.0823], ["H", "8f", 0.0755, 0.145, 0.5491], ["H", "8f", 0.0825, 0.079, 0.8972], ["H", "8f", 0.1702, 0.06, 0.4184], ["H", "8f", 0.1728, 0.0762, 0.7292], ["H", "8f", 0.1937, 0.3607, 0.7772], ["H", "8f", 0.1965, 0.2194, 0.2084], ["H", "8f", 0.2512, 0.1159, 0.6313], ["Mn", "4c", 0.25, 0.25, 0], ["Ga", "8f", 0.0007, 0.4873, 0.3738], ["C", "8f", 0.1105, 0.0193, 0.5592], ["C", "8f", 0.1969, 0.0279, 0.6537], ["S", "4e", 0, 0.266, 0.25], ["S", "4e", 0, 0.7083, 0.25], ["S", "8f", 0.1241, 0.4972, 0.0259]], "relaxed_in": "r²SCAN+rVV10", "starting_structure": "a measured one from the Crystallography Open Database", "slab": {"atoms": 248, "thickness_A": 27.7, "surface_cell": {"a": 7.8, "b": 12.07, "gamma": 90.0}}}, "values": {"mean_surface_energy_J_per_m2": null, "ionisation_energy_eV": null, "electron_affinity_eV": null}, "ground_state": {"method": "r²SCAN+rVV10", "program": "dft", "energy_above_hull_meV_per_atom": 69, "magnetic_order": "antiferromagnetic"}, "notes_on_the_results": {"notes": ["As cut, the slab has an electric field inside, from a polar cut or from charge that passes between its sides, and it wasn't relaxed. Another termination of this face needn't have one. Such a field tilts a slab's levels, and makes its energy depend on its thickness. So its figures are unreliable, and none is given as a value.", "The cut breaks 2.1 Mn–S (2.67 Å) bonds per nm², besides 2.1 H···S (2.55 Å) hydrogen bonds, for the two new faces together.", "The remaining notes are on the crystal's structure and ground state.", "The spins lie 7.2 Å or more apart and hardly couple, so they would be paramagnetic at all but the lowest temperatures."], "on_the_method": {"known_error": "None applies, since it gives no value."}}, "run_times": {"this_property": ["The learned potential PET-OMat, first guess at the structure, which DFT may not use (124 atoms): 35 s on 4 vCPUs (AMD EPYC).", "The learned potential PET-OMat, screening and relaxations of candidate slabs, 4 runs: from 10 s (at most 96 atoms) to 11 min (at most 200 atoms, 2 faces) on 16 vCPUs (AMD EPYC), summing to 22 min.", "r²SCAN+rVV10 single point, 9 runs (spin-polarised): from 29 s (124 atoms, 2 k-points, cell with vacuum) to 17 min (248 atoms, 35 k-points, cell with vacuum) on 16 vCPUs (AMD EPYC), summing to 33 min.", "r²SCAN+rVV10 relaxation in a fixed cell, 2 runs (6 k-points, spin-polarised, cell with vacuum): 2.7 min (124 atoms, 8 steps) and 6.4 min (248 atoms, 7 steps) on 16 vCPUs (AMD EPYC).", "r²SCAN+rVV10 single point with band energies, 2 runs (spin-polarised): 30 s (124 atoms, 9 k-points, bands at 1 k-point) and 8.3 min (248 atoms, 6 k-points, bands at 17 k-points, cell with vacuum) on 16 vCPUs (AMD EPYC).", "HSE06 single point with band energies (124 atoms, 4 k-points, bands at 3 k-points, spin-polarised): 2.0 min on 32 vCPUs (AMD EPYC).", "HSE06 single point (124 atoms, 2 k-points, spin-polarised, cell with vacuum): 2.5 min on 16 vCPUs (AMD EPYC).", "Together these used 21 vCPU-hours.", "These runs were for 2 cuts of its faces together."]}}